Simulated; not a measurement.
{"formula": "Ba2PaPuO6", "space_group": "P2_1/c", "property": "orbital make-up of the electronic states", "method": {"name": "r²SCAN+U (U = 1 eV on Pu), with Löwdin's projections of the states", "program": "dft", "known_error": "We haven't tested it with a U on an f shell, and without a U another choice of orbitals often changes a share by 10 to 60% of itself, and typically moves a centre by 0.1 eV, or by 0.3 for an early metal's d and 0.7 for a metal's p."}, "notes": ["The DFT code projects the states on free atoms' orbitals, made orthogonal by Löwdin's method, and our own script averages over energy, so counts and shares are approximate.", "A shell's centre is the mean energy of the middle 80% of its filled states, over all its element's atoms, and its marks are the means around their 10% and 90% points. Its count includes its share of the bonds, so a formally empty shell has one too.", "What a shell has below the lowest energy that is counted, as in the 2s bands of N, O and F, is left out, so its count can be short.", "Energies are from the valence-band top, and states are counted down to −12 eV, or −17 for Ba 5p. A shell may have gaps between its marks, so its centre is a mean and needn't be a level. Weight in a distant band can pull a mark far out, and the centre too.", "The U lowers the filled states of the shell that it acts on and raises the empty ones, so these figures depend on its size.", "In reality the 5f states of Pa and Pu are much changed by spin–orbit coupling and by correlation, which are left out, so their figures are only a rough guide.", "The shares of the highest filled and the lowest empty state are means over any states that are degenerate with them. Those within 0.3 eV can differ, since a flatter band nearby can outweigh that state.", "The rest of the states lies in shells that aren't named, such as most elements' outer s, or in no orbital, as between the atoms. Most metals' empty p shells aren't projected on, so their neighbours' counts and shares take in part of that weight.", "The empty d shell of Ba is projected on for the shares, and not for the counts.", "The d shells of Ba, Pa and Pu are wide enough to take in part of the neighbours' states, so their weight in the filled states can be too high.", "These states are calculated without spin–orbit coupling, which would split Ba 5p.", "The remaining notes are on the crystal's structure and ground state.", "Few compounds of Pa have been made, so a missing competing phase is likelier than usual.", "With spin–orbit coupling a gap in r²SCAN+U is usually too narrow, so it needn't be nearer the real one than the gap without.", "r²SCAN+U can choose the wrong magnetic order, or give one to a crystal that really has none."], "caution": "The crystal's structure or ground state is in some doubt; see the notes after the results.", "structure": {"cell": {"a": 6.269, "b": 6.268, "c": 10.858, "beta": 125.21}, "sites": [["Ba", "4e", 0.2414, 0.0254, 0.7506], ["Pa", "2a", 0, 0, 0], ["Pu", "2d", 0.5, 0, 0.5], ["O", "4e", 0.1629, 0.229, 0.4511], ["O", "4e", 0.2261, 0.7123, 0.4564], ["O", "4e", 0.3235, 0.0235, 0.2381]], "relaxed_in": "r²SCAN+U (U = 1 eV on Pu)", "starting_structure": "a guess, made by putting other elements into another crystal's structure, and relaxing or resizing it with learned potentials"}, "values": {"filled_shells": {"Ba 5p": {"electrons_per_atom": 5.9, "centre_eV": -13.1, "lower_mark_eV": -13.3, "upper_mark_eV": -12.3}, "Pa 6d": {"electrons_per_atom": 1.6, "centre_eV": -4.8, "lower_mark_eV": -5.4, "upper_mark_eV": -4.0}, "Pa 5f": {"electrons_per_atom": 1.5, "centre_eV": -3.65, "lower_mark_eV": -4.3, "upper_mark_eV": -2.4}, "Pu 6d": {"electrons_per_atom": 1.2, "centre_eV": -4.39, "lower_mark_eV": -5.3, "upper_mark_eV": -3.2}, "Pu 5f": {"electrons_per_atom": 5.3, "centre_eV": -0.44, "lower_mark_eV": -2.8, "upper_mark_eV": 0.0}, "O 2p": {"electrons_per_atom": 4.8, "centre_eV": -3.84, "lower_mark_eV": -5.1, "upper_mark_eV": -2.8}}, "shares_within_0.3_eV_of_the_valence_band_top_percent": {"Pu 5f": 92, "O 2p": 5, "Pa 5f": 1, "Ba 5d": 1, "the rest": 1}, "shares_within_0.3_eV_of_the_conduction_band_bottom_percent": {"Pa 5f": 95, "Ba 5d": 3, "the rest": 1}, "shares_of_the_highest_filled_state_percent": {"Pu 5f": 98, "O 2p": 1, "Ba 5d": 1, "the rest": 1}, "shares_of_the_lowest_empty_state_percent": {"Pa 5f": 93, "Ba 5d": 4, "Pu 6d": 1, "O 2p": 1, "the rest": 1}}, "ground_state": {"method": "r²SCAN+U", "program": "dft", "energy_above_hull_meV_per_atom": 0, "magnetic_order": "antiferromagnetic", "kind_of_order_is_decided_in_this_method": false}, "notes_on_the_results": {"notes": ["The highest energy at which Ba 5p holds most of the states is −12.86 eV, and the next band begins 7.20 eV above that.", "The remaining notes are on the crystal's structure and ground state.", "The ground state's moments on plutonium are the spins alone, without the orbital moments that spin–orbit coupling brings. The real moments on plutonium, and their order, may be quite different, or they may vanish.", "The magnetic order is undecided, since the lowest states are too close to rank with confidence.", "The electrons with a U may settle in several states, and this is the lowest that a search found in this cell."]}, "run_times": {"this_property": ["r²SCAN+U single point with density of states, 2 runs (20 atoms, 48 k-points, 567-point k-mesh for the density of states, spin-polarised): 8.2 to 13 min each on 16 vCPUs (AMD EPYC).", "Of these, the runs added for the analysis of the shells (methods run: r²SCAN+U) used 2.2 vCPU-hours.", "Of these, the runs added for the analysis of the band edges (methods run: r²SCAN+U) used 3.4 vCPU-hours.", "A calculation may also rest on runs that weren't added for it."]}}